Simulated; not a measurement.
{"material": "amorphous SiO₂/largely crystalline HfO₂ with an oxide layer of 75% Sr and 25% B", "family": "dipole layers between amorphous silica and largely crystalline hafnia", "design": {"dopant": "B", "codopant": "Sr", "share": 75}, "added_cations_1e14_per_cm2": {"B": 1.81, "Sr": 5.44}, "method": "Learned potentials made this structure. NEP89 quenched the two films, and PET-MAD relaxed them, and then, with every mass set to 25 u, melted the middle of the stack at 5000 K, held it at 3200 K for 4.5 ps, cooled it to 1400 K in 9 ps and then to 100 K, and relaxed it. r²SCAN at 500 eV (PAW, Γ point, dipole correction) then relaxed it for up to 12 steps, towards 0.12 eV/Å. Atoms tagged 0 stayed where the potentials put them, and those tagged 2 moved as one body. The undoped stacks' and crystalline oxides' values were calculated beforehand in the DFT code, with the same PAW files. A threshold shift is the vacuum step of a blank, which is the same stack with a layer of HfO₂, less this stack's.", "check_against_measurements": "This method missed its check: for six elements, differences between mean shifts were 0.32 V off, where 0.25 was allowed and predicting no change gives 0.44. That supports a large change's direction, and not its size. The other quantities are unchecked. No measured shift was compared for B. Measured with Sr alone, in other stacks: the most negative of five caps of unknown dose (Kirsch et al., Applied Physics Letters, 2008), whose shifts were 0.25 to 0.6 V in size (Sivasubramani et al., VLSI Symposium 2007).", "limits": "There is no silicon channel, gate metal or fixed charge, and the layer was put at the interface by hand. The potentials have no explicit long-range electrostatics. PET-MAD's energies favour large dipoles more than r²SCAN's do, so it probably exaggerates differences between layers. The slab's free faces can set its gap. The melt's height is fixed by an assumed volume for each oxide, which the added thickness mostly repeats.", "note": "This is one small glass. Its step scatters from glass to glass by 0.6 to 1.2 V, depending on the layer, so only the mean of many is a prediction. A state's shares are as the DFT code divides it among the atoms, and another division would give other shares.", "zero_of_the_shifts": "The blank only adds HfO₂ to HfO₂, which should shift nothing, yet its vacuum step lies 0.26 ± 0.05 V from that of the stack with no layer, for an unknown cause. So the zero of these shifts is unsure by about that much, and those from the blank were mostly more negative than the measured ones.", "threshold_shift_of_all_cells_V": {"mean": -0.932, "standard_error": 0.089, "cells": 127, "mean_from_the_stack_with_no_layer": -0.661}, "r2SCAN": {"vacuum_step_hafnia_less_silica_eV": 0.635, "slab_gap_eV": 3.538, "highest_filled_state_shares": {"O": 0.94, "Si": 0.0, "Hf": 0.05, "Sr": 0.01, "B": 0.0}, "lowest_empty_state_shares": {"O": 0.72, "Si": 0.23, "Hf": 0.0, "Sr": 0.05, "B": 0.0}, "threshold_shift_V": -1.586, "largest_force_left_eV_per_angstrom": 0.12, "dopants": {"B": {"effective_coordination_number": 2.8, "oxygen_bond_angstrom": 1.368, "share_of_its_oxygens_on_Si": 0.33, "share_of_its_oxygens_on_Hf": 0.33}, "Sr": {"effective_coordination_number": 4.65, "oxygen_bond_angstrom": 2.503, "share_of_its_oxygens_on_Si": 0.43, "share_of_its_oxygens_on_Hf": 0.52}}, "Si_O_Si_bridges": 44, "oxygens_on_one_Si": 8, "O_O_bonds": 0}, "structure_from_the_learned_potentials": {"cell_angstrom": [10.5, 10.5, 29.0], "elements": "O O O O Si O O Si O O O Si O O Si O O Si O O O O O O O O O O Si O Si O Si O O Si O Si O O O O Si O Si O O Si O O Si Si Si O O Si O O O O O Si Si O Si Si O Si Si Si O O O O O O O O O O Hf Hf Hf Hf Hf O Hf O O Hf Hf O O O O O O O O Hf O O O Hf Hf O Hf O O Hf Hf O Hf O O Hf O O O O O O Hf O O Hf Hf Hf O O Hf Hf Hf O Hf O O O O O O O O O O O O Sr O B O O O Sr O Sr Sr Sr O B Sr", "tags": "01000010101100001000110010110110011101110110101010101000111111100011011021212121222121112212122222112212122111122221211112211211211122221111122111111111111111111", "positions_angstrom": [[1.927, 1.31, 7.662], [8.403, 5.87, 11.966], [3.949, 4.829, 5.891], [0.362, 1.265, 5.541], [1.901, 1.433, 6.029], [4.692, 8.739, 5.407], [6.629, 4.813, 10.325], [2.369, 4.428, 6.021], [3.598, 5.351, 13.254], [0.579, 6.617, 7.465], [2.076, 7.323, 9.77], [6.736, 5.99, 15.817], [9.398, 4.539, 7.242], [5.057, 4.369, 8.092], [8.849, 8.543, 6.086], [2.846, 0.21, 5.515], [3.301, 9.896, 13.671], [0.757, 1.27, 8.778], [10.086, 7.746, 5.365], [2.122, 8.178, 5.886], [8.396, 9.673, 9.896], [10.032, 7.663, 10.125], [7.41, 8.107, 5.454], [7.438, 3.297, 8.467], [5.296, 0.049, 9.492], [5.612, 6.641, 6.7], [4.612, 8.056, 9.677], [2.978, 9.636, 10.977], [5.364, 5.053, 6.661], [3.368, 7.459, 12.047], [5.268, 5.485, 13.211], [6.166, 9.104, 7.525], [8.04, 3.655, 6.99], [1.587, 6.953, 14.117], [0.226, 5.218, 9.574], [8.707, 8.182, 9.307], [9.86, 1.13, 7.974], [0.53, 0.982, 11.078], [5.889, 4.031, 13.294], [0.624, 2.314, 10.065], [2.357, 2.89, 5.467], [9.544, 0.797, 11.711], [7.16, 6.2, 11.045], [6.804, 4.389, 6.18], [2.386, 6.428, 12.864], [1.598, 4.3, 7.476], [4.446, 0.979, 11.903], [5.981, 8.136, 6.217], [7.008, 0.935, 11.334], [1.528, 5.65, 5.266], [5.515, 1.114, 10.67], [9.491, 1.085, 6.387], [6.086, 3.79, 9.214], [8.904, 10.156, 5.935], [3.611, 9.394, 7.713], [0.962, 7.053, 5.947], [1.152, 6.068, 11.806], [1.676, 0.985, 12.221], [7.463, 7.236, 9.808], [0.816, 10.479, 9.811], [5.398, 2.59, 10.041], [8.231, 10.289, 11.401], [3.249, 8.093, 10.572], [8.875, 8.168, 7.661], [4.966, 9.235, 8.604], [0.256, 5.11, 7.98], [5.841, 6.51, 12.016], [0.725, 6.582, 10.322], [3.306, 9.262, 6.113], [3.078, 0.132, 12.247], [7.981, 9.218, 12.539], [8.444, 2.309, 6.167], [2.593, 6.571, 23.672], [2.556, 0.167, 19.951], [2.589, 1.322, 23.675], [4.442, 0.129, 18.054], [6.09, 9.011, 23.73], [6.134, 4.582, 16.365], [4.338, 1.362, 21.72], [9.386, 7.819, 19.097], [9.591, 5.2, 22.2], [4.341, 2.615, 23.305], [0.842, 7.864, 23.302], [9.715, 4.236, 18.437], [7.84, 7.864, 23.302], [4.151, 8.099, 17.78], [0.893, 6.877, 19.559], [9.311, 2.542, 19.429], [7.84, 1.364, 21.72], [0.841, 2.614, 23.303], [0.826, 1.476, 19.55], [2.591, 9.012, 23.734], [9.567, 8.8, 15.882], [0.842, 4.085, 21.914], [0.837, 1.363, 21.718], [2.591, 3.763, 23.732], [9.59, 6.568, 23.672], [7.838, 6.614, 21.718], [5.865, 9.815, 15.682], [2.648, 9.489, 18.198], [6.089, 6.571, 23.672], [9.591, 3.76, 23.726], [2.526, 5.476, 20.057], [2.593, 10.45, 22.206], [9.799, 9.284, 17.672], [6.09, 1.322, 23.675], [6.091, 5.2, 22.201], [8.222, 5.598, 15.164], [9.686, 5.478, 20.118], [7.788, 6.724, 19.629], [4.443, 1.488, 19.513], [7.84, 9.337, 21.914], [6.091, 10.451, 22.205], [9.591, 9.008, 23.726], [6.091, 3.762, 23.729], [7.849, 1.044, 19.601], [4.339, 6.612, 21.715], [2.628, 8.038, 19.807], [1.087, 8.14, 17.876], [4.362, 2.946, 17.979], [7.84, 5.154, 18.351], [4.34, 4.085, 21.915], [4.34, 7.862, 23.302], [7.836, 10.181, 18.033], [2.549, 4.147, 16.288], [7.841, 2.615, 23.303], [5.97, 9.174, 17.447], [5.927, 4.281, 18.381], [4.341, 9.335, 21.916], [5.986, 5.426, 20.1], [2.601, 4.1, 18.346], [4.339, 6.945, 19.57], [9.592, 10.45, 22.203], [0.845, 9.336, 21.916], [2.591, 5.2, 22.202], [7.84, 4.087, 21.913], [6.058, 0.203, 20.162], [6.2, 7.907, 19.396], [6.432, 2.535, 19.26], [9.674, 0.116, 20.089], [9.277, 3.866, 16.5], [9.591, 1.318, 23.675], [0.84, 6.611, 21.718], [0.874, 5.502, 18.084], [6.783, 7.289, 16.746], [2.768, 1.222, 15.103], [2.647, 2.616, 19.785], [2.548, 6.736, 16.267], [5.698, 6.41, 14.545], [8.955, 4.362, 15.271], [2.688, 9.468, 15.988], [0.81, 0.245, 17.892], [4.235, 5.505, 18.166], [9.57, 7.459, 13.884], [0.853, 2.95, 18.104], [8.071, 3.472, 12.292], [5.728, 8.853, 13.656], [4.44, 2.947, 15.401], [9.423, 3.726, 14.187], [2.896, 10.382, 15.034], [0.815, 2.513, 15.711]]}, "structure_after_r2SCAN": {"cell_angstrom": [10.5, 10.5, 29.0], "elements": "O O O O Si O O Si O O O Si O O Si O O Si O O O O O O O O O O Si O Si O Si O O Si O Si O O O O Si O Si O O Si O O Si Si Si O O Si O O O O O Si Si O Si Si O Si Si Si O O O O O O O O O O Hf Hf Hf Hf Hf O Hf O O Hf Hf O O O O O O O O Hf O O O Hf Hf O Hf O O Hf Hf O Hf O O Hf O O O O O O Hf O O Hf Hf Hf O O Hf Hf Hf O Hf O O O O O O O O O O O O Sr O B O O O Sr O Sr Sr Sr O B Sr", "tags": "01000010101100001000110010110110011101110110101010101000111111100011011021212121222121112212122222112212122111122221211112211211211122221111122111111111111111111", "positions_angstrom": [[1.927, 1.31, 7.662], [8.417, 5.94, 11.894], [3.949, 4.829, 5.891], [0.362, 1.265, 5.541], [1.901, 1.433, 6.029], [4.692, 8.739, 5.407], [6.657, 4.861, 10.262], [2.369, 4.428, 6.021], [3.616, 5.311, 13.12], [0.579, 6.617, 7.465], [2.057, 7.332, 9.721], [6.83, 5.968, 15.664], [9.398, 4.539, 7.242], [5.057, 4.369, 8.092], [8.849, 8.543, 6.086], [2.846, 0.21, 5.515], [3.393, 9.825, 13.566], [0.757, 1.27, 8.778], [10.086, 7.746, 5.365], [2.122, 8.178, 5.886], [8.448, 9.723, 9.858], [10.03, 7.673, 10.11], [7.41, 8.107, 5.454], [7.438, 3.297, 8.467], [5.329, 0.047, 9.474], [5.612, 6.641, 6.7], [4.608, 8.031, 9.634], [3.015, 9.649, 10.896], [5.364, 5.053, 6.661], [3.345, 7.457, 11.986], [5.28, 5.45, 13.108], [6.166, 9.104, 7.525], [8.04, 3.655, 6.99], [1.645, 6.935, 14.072], [0.21, 5.221, 9.564], [8.713, 8.215, 9.306], [9.86, 1.13, 7.974], [0.566, 0.994, 11.074], [5.938, 4.012, 13.141], [0.651, 2.322, 10.051], [2.357, 2.89, 5.467], [9.585, 0.813, 11.709], [7.155, 6.25, 11.002], [6.804, 4.389, 6.18], [2.407, 6.398, 12.808], [1.598, 4.3, 7.476], [4.483, 0.994, 11.852], [5.981, 8.136, 6.217], [7.057, 0.977, 11.272], [1.528, 5.65, 5.266], [5.556, 1.132, 10.637], [9.491, 1.085, 6.387], [6.093, 3.808, 9.211], [8.904, 10.156, 5.935], [3.611, 9.394, 7.713], [0.962, 7.053, 5.947], [1.159, 6.051, 11.766], [1.732, 0.971, 12.185], [7.439, 7.307, 9.776], [0.823, 10.482, 9.802], [5.401, 2.604, 10.013], [8.266, 10.327, 11.37], [3.24, 8.093, 10.522], [8.875, 8.168, 7.661], [4.966, 9.235, 8.604], [0.256, 5.11, 7.98], [5.825, 6.529, 11.942], [0.718, 6.589, 10.305], [3.306, 9.262, 6.113], [3.14, 0.12, 12.191], [8.004, 9.243, 12.484], [8.444, 2.309, 6.167], [2.767, 6.534, 23.511], [2.721, 0.144, 19.807], [2.762, 1.285, 23.514], [4.588, 0.125, 17.912], [6.264, 8.974, 23.569], [6.297, 4.538, 16.219], [4.512, 1.324, 21.559], [9.56, 7.803, 18.98], [9.765, 5.163, 22.039], [4.515, 2.578, 23.143], [1.016, 7.826, 23.141], [9.886, 4.232, 18.262], [8.013, 7.827, 23.141], [4.332, 8.094, 17.653], [1.067, 6.847, 19.413], [9.469, 2.525, 19.226], [8.014, 1.327, 21.558], [1.015, 2.576, 23.142], [0.988, 1.462, 19.392], [2.765, 8.975, 23.573], [9.707, 8.827, 15.792], [1.016, 4.048, 21.753], [1.011, 1.326, 21.557], [2.765, 3.726, 23.571], [9.763, 6.531, 23.511], [8.012, 6.577, 21.556], [6.014, 9.955, 15.593], [2.809, 9.466, 18.081], [6.263, 6.534, 23.511], [9.765, 3.722, 23.564], [2.695, 5.438, 19.891], [2.767, 10.413, 22.044], [9.973, 9.295, 17.587], [6.264, 1.285, 23.514], [6.264, 5.163, 22.04], [8.305, 5.607, 14.966], [9.86, 5.437, 19.946], [7.973, 6.7, 19.49], [4.609, 1.465, 19.377], [8.014, 9.3, 21.753], [6.265, 10.414, 22.043], [9.765, 8.971, 23.564], [6.265, 3.725, 23.568], [8.015, 1.034, 19.455], [4.512, 6.575, 21.554], [2.805, 8.0, 19.669], [1.248, 8.126, 17.752], [4.538, 2.927, 17.849], [8.007, 5.169, 18.163], [4.514, 4.048, 21.754], [4.514, 7.825, 23.141], [8.003, 10.173, 17.89], [2.755, 4.115, 16.132], [8.015, 2.578, 23.142], [6.126, 9.213, 17.338], [6.108, 4.264, 18.243], [4.515, 9.298, 21.754], [6.17, 5.402, 19.942], [2.775, 4.07, 18.206], [4.524, 6.923, 19.422], [9.766, 10.413, 22.041], [1.018, 9.299, 21.755], [2.765, 5.163, 22.041], [8.014, 4.05, 21.752], [6.225, 0.168, 19.984], [6.395, 7.875, 19.212], [6.606, 2.518, 19.112], [9.848, 0.094, 19.909], [9.464, 3.938, 16.304], [9.765, 1.281, 23.514], [1.014, 6.574, 21.557], [1.052, 5.487, 17.912], [6.873, 7.322, 16.507], [2.876, 1.182, 14.95], [2.809, 2.591, 19.633], [2.72, 6.7, 16.176], [5.702, 6.345, 14.448], [9.122, 4.426, 15.084], [2.86, 9.431, 15.884], [0.993, 0.233, 17.747], [4.416, 5.488, 18.008], [9.66, 7.498, 13.856], [1.023, 2.939, 17.936], [8.157, 3.543, 12.23], [5.836, 8.81, 13.681], [4.627, 2.809, 15.351], [9.63, 3.83, 13.994], [3.017, 10.344, 14.931], [0.981, 2.585, 15.525]]}, "run_times": ["melt and quench of 2 cells with the learned potential PET-MAD, 64 runs (161 atoms): 2,542 to 6,473 s each on 4 vCPUs (AMD EPYC, Intel Xeon).", "r²SCAN relaxation, 127 runs (161 atoms): 115 to 875 s each on 16 vCPUs (AMD EPYC, Intel Xeon).", "HSE06 single point, 4 runs (161 atoms): 391 to 465 s each on 16 vCPUs (AMD EPYC)."]}